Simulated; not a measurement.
{"formula": "CaY2Pd3", "space_group": "P4/mmm", "property": "Bader charges", "method": {"name": "r²SCAN, with Bader's analysis of the density", "program": "our DFT code", "known_error": "In our tests on over 100 crystals, our DFT code's and VASP's mean charges of an element differed by 0.01 e in the median, and by about 0.3 e at most, in perchlorates, where our DFT code's match a calculation with all the electrons."}, "notes": ["A Bader charge is not an oxidation state: in a salt it's usually smaller, and in an alloy it also counts how the atoms share the space.", "Our own script averages the atoms' charges, and gives any maximum of the density on a bond between two like atoms of a non-metal or metalloid to those atoms.", "Electrons between the atoms, as in an electride, count as an atom's unless the density has a maximum there."], "values": {"mean_charges_e": {"Ca": 1.34, "Y": 1.66, "Pd": -1.55}, "mean_basin_volumes_Å3": {"Ca": 14.3, "Y": 15.2, "Pd": 28.4}}, "structure": {"cell": {"a": 3.503, "c": 10.581}, "sites": [["Ca", "1a", 0, 0, 0], ["Y", "2g", 0, 0, 0.3341], ["Pd", "1d", 0.5, 0.5, 0.5], ["Pd", "2h", 0.5, 0.5, 0.1839]], "relaxed_in": "r²SCAN", "starting_structure": "a calculated one from the Alexandria database"}, "ground_state": {"method": "r²SCAN", "program": "our DFT code", "energy_above_hull_meV_per_atom": 9, "magnetic_order": "none"}, "run_times": {"this_property": ["Our DFT code, r²SCAN single point with Bader charges (6 atoms, 726 k-points): 14 s on 4 vCPUs (AMD EPYC)."]}}